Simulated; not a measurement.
{"film": "amorphous In–Zn oxide (In:Zn = 1:5)", "defect": "one added H", "method": "Plane-wave PAW DFT in VASP 6.6.1, with the potentials In_d, Ga_d_GW, Zn, O and H, at 450 eV, in a periodic amorphous cell of about 72 metal atoms, made self-consistent at the one k-point (¼, ¼, ¼). Each run begins with a rough one in PBEsol, which in a charged cell gives a BRMIX warning, as it starts from neutral atoms. Every run is a single point at a structure that r²SCAN relaxed in our DFT code, in a cell that a learned potential had quenched. A defect's structure is a minimum from a search about one site. It needn't be the lowest there, nor its charge the stable one. The cell has one defect for about 100 O, and a uniform background cancels any charge. Its O are matched to the perfect film's by the least movement, which also names any vacant site, and a distance from the defect is from the nearest of that site and its H. The O K edge is the absorption of X-rays by one O's 1s electron, in the dipole approximation, as the mean of three polarisations. The cell is made self-consistent, without spin, with a whole 1s electron or half of one taken from that O and from the cell, in the meta-GGA r²SCAN or LAK. With that density held, the empty levels are found at four special k-points. A line's energy is its level, plus the cost in total energy of the whole hole in the same functional, plus one constant for each method, which puts crystalline ZnO's highest peak at 537.6 eV, the median of seven published spectra, which span 1.1 eV. Lines are Gaussians, 1 eV wide at half height, and there are no vibrations or excitations of a second electron. Everything is for 528 to 548 eV. The edge is where the cross-section first reaches 0.25 Mb, the mean energy is weighted by it, and a peak is a maximum that stands out by 3% of the highest. An initial-state shift is the depth of r²SCAN's 1s level with no hole, less the mean in the perfect cell. For that, the levels of the half of the atoms that lie furthest from the defect are aligned with the perfect cell's. The O is the hydroxyl's, or at a vacancy the one within 4 Å whose level the vacancy changes most, up or down. It's compared with the O at the same site of the perfect film. A film's spectrum would be the mean over all its O. The initial-state shifts aren't corrected for the charged defect's periodic images or background. In, Ga and Zn count as bonded to O within 2.65, 2.35 and 2.5 Å, and to H within 2.45, 2.2 and 2.25, and H to O within 1.3.", "film's_making": "The film is modelled by 6 cubic, periodic and stoichiometric cells of 150 atoms, with no surface and no hydrogen of their own. A learned potential cooled each from a melt, at 30 K/ps from 1,900 to 700 K, at no pressure. Most compositions were cooled more slowly, but those like this one then tend to crystallise. 2 more of this film's cells were dropped for beginning to crystallise. r²SCAN relaxed the cells to zero pressure, though a cube keeps a shear stress of about 1 GPa, and aged them: it put a vacancy (neutral, and +2) or a proton at each O, or a hydride beside each metal atom, relaxed, undid that and relaxed again, and kept any form that was over 0.04 eV lower with no O–O or metal–metal bond. A wider search can still find lower ones. A sputtered or ALD film isn't made so, and its structure may differ.", "known_errors": "At three sites in r²SCAN with a whole hole, a 3×3×3 mesh in place of the four k-points changed the cross-section by 1% on average, and moved the edge and peaks by at most 0.1 eV, though a faint peak can come or go. No larger cell was tried, and no second code has repeated a spectrum.", "lab_check": "Six measured peaks of crystalline β-Ga₂O₃, In₂O₃ and Mg(OH)₂ were compared with our nearest ones. On the scale that we had fixed beforehand, from the highest peaks of ZnO and MgO, r²SCAN's with a whole hole were 1.0 eV off on average, or 30% of the peaks' spacing, which misses our bar of 15%. That matched different peaks of MgO, so after seeing the spectra we set the scale here on ZnO alone. On it the miss is 0.5 eV (15%) with a whole hole in either functional, which is no fresh test. Half a hole does as well on the oxides, but gives no separate first peak in the hydroxide. The heights weren't checked, and we found no measured spectrum of a film like these or of a defect.", "series": "O K edges: added H atoms in amorphous In–Zn oxide (In:Zn = 1:5)", "cell": {"name": "cell 6, site 103", "atoms_with_no_defect": "In12 Zn60 O78", "side_Å": 12.22, "film's_density_g/cm³": 5.92}, "charge": "+1", "hydrogen_is": "a hydroxyl", "atoms_within_4_Å_of_the_defect_or_described_below,_by_their_numbers_in_this_cell,_xyz_in_Å": "H 150: 0.00 0.00 0.00; O 83: -0.55 -0.78 -0.21; O 121: 0.27 1.12 1.33; Zn 23: -1.13 -0.07 1.85; Zn 45: -0.85 -0.37 -2.18; Zn 12: 0.32 -2.37 0.48; O 102: -0.49 1.56 -1.90; O 103: 2.46 0.65 -0.88; Zn 61: -2.06 1.69 -0.64; In 11: 2.30 0.79 1.28; Zn 68: 1.33 2.19 -1.38; O 100: -2.55 0.99 1.16; Zn 62: -0.32 2.92 1.15; O 91: 2.18 -2.51 0.90; Zn 56: 2.31 -0.38 -2.62; O 116: 0.55 -1.01 -3.40; O 110: 0.06 -3.40 -1.18; O 108: 2.09 -0.54 3.02; O 126: -1.24 -1.26 3.31; O 140: 0.95 3.71 -0.12; O 97: -2.68 -0.69 -2.65; Zn 17: 0.64 -1.70 3.45; O 92: -1.14 -3.45 1.45", "about_this_form": ["The film doesn't go back once this defect is undone, so its changes include a lasting rearrangement."], "O": "atom 83", "is": "a hydroxyl's O", "neighbours_(and_how_many_O_each_metal_has)": "Zn at 1.94 Å (4 O), Zn at 2.03 Å (4 O), Zn at 2.26 Å (4 O); H at 0.983 Å", "from_the_defect_Å": 0.98, "in_the_perfect_film": "Zn at 1.92 Å (4 O), Zn at 1.93 Å (4 O), Zn at 1.98 Å (4 O), Zn at 2.11 Å (5 O)", "moved_from_there_Å": 0.65, "initial-state_shift_in_r²SCAN_eV": 0.8, "of_which_the_change_from_the_perfect_film_eV": 1.02, "absorption_in_the_perfect_film": {"cross-section_in_Mb_at_every_0.5_eV_from_528_eV": {"r²SCAN, whole hole": "0.00 0.00 0.00 0.00 0.01 0.03 0.08 0.18 0.31 0.49 0.67 0.78 0.83 0.87 0.85 0.79 0.73 0.73 0.79 0.83 0.80 0.72 0.63 0.58 0.60 0.61 0.54 0.50 0.46 0.44 0.41 0.39 0.36 0.33 0.33 0.35 0.38 0.36 0.35 0.35 0.34", "r²SCAN, half a hole": "0.00 0.00 0.00 0.01 0.03 0.07 0.14 0.23 0.35 0.48 0.63 0.75 0.82 0.87 0.89 0.88 0.84 0.88 0.97 0.96 0.89 0.84 0.78 0.77 0.81 0.76 0.70 0.64 0.58 0.54 0.51 0.46 0.42 0.40 0.41 0.44 0.44 0.42 0.40 0.38 0.38", "LAK, whole hole": "0.00 0.00 0.00 0.00 0.01 0.04 0.09 0.19 0.33 0.51 0.67 0.76 0.82 0.86 0.83 0.76 0.70 0.70 0.76 0.80 0.77 0.69 0.61 0.56 0.58 0.58 0.51 0.47 0.44 0.41 0.39 0.37 0.35 0.32 0.32 0.35 0.36 0.35 0.35 0.35 0.34"}, "peaks_in_eV_(and_Mb)": {"r²SCAN, whole hole": "534.5 (0.87), 537.5 (0.84), 540.3 (0.62), 546.0 (0.38)", "r²SCAN, half a hole": "535.1 (0.89), 537.2 (0.98), 540.0 (0.81), 545.7 (0.45)", "LAK, whole hole": "534.5 (0.86), 537.5 (0.80), 540.3 (0.60)"}, "edge_eV": {"r²SCAN, whole hole": 531.79, "r²SCAN, half a hole": 531.59, "LAK, whole hole": 531.72}, "mean_energy_eV": {"r²SCAN, whole hole": 538.63, "r²SCAN, half a hole": 538.81, "LAK, whole hole": 538.57}}, "absorption_with_the_defect": {"cross-section_in_Mb_at_every_0.5_eV_from_528_eV": {"r²SCAN, whole hole": "0.00 0.00 0.00 0.00 0.00 0.00 0.00 0.00 0.02 0.07 0.18 0.33 0.50 0.63 0.63 0.67 0.82 0.97 1.18 1.22 1.18 1.29 1.22 1.00 0.74 0.54 0.50 0.55 0.60 0.55 0.47 0.43 0.44 0.43 0.42 0.40 0.38 0.35 0.33 0.33 0.33", "r²SCAN, half a hole": "0.00 0.00 0.00 0.00 0.00 0.00 0.00 0.02 0.05 0.11 0.21 0.34 0.48 0.52 0.52 0.59 0.63 0.67 0.78 0.97 1.19 1.23 1.23 1.31 1.14 0.88 0.83 0.89 0.85 0.72 0.63 0.61 0.60 0.57 0.55 0.51 0.47 0.42 0.40 0.41 0.41", "LAK, whole hole": "0.00 0.00 0.00 0.00 0.00 0.00 0.00 0.00 0.02 0.07 0.17 0.31 0.49 0.64 0.65 0.68 0.84 0.99 1.17 1.21 1.12 1.22 1.19 0.98 0.74 0.53 0.47 0.51 0.56 0.55 0.48 0.42 0.42 0.42 0.41 0.39 0.38 0.35 0.33 0.33 0.33"}, "peaks_in_eV_(and_Mb)": {"r²SCAN, whole hole": "537.3 (1.23), 538.6 (1.30), 542.0 (0.60)", "r²SCAN, half a hole": "539.5 (1.31), 541.6 (0.89)", "LAK, whole hole": "537.3 (1.23), 538.7 (1.24), 542.2 (0.57)"}, "edge_eV": {"r²SCAN, whole hole": 533.24, "r²SCAN, half a hole": 533.19, "LAK, whole hole": 533.3}, "mean_energy_eV": {"r²SCAN, whole hole": 539.48, "r²SCAN, half a hole": 540.1, "LAK, whole hole": 539.47}}, "change_from_the_perfect_film_eV": {"edge": {"r²SCAN, whole hole": 1.46, "r²SCAN, half a hole": 1.6, "LAK, whole hole": 1.58}, "mean energy": {"r²SCAN, whole hole": 0.85, "r²SCAN, half a hole": 1.29, "LAK, whole hole": 0.9}}, "run_times": ["r²SCAN ground state, with core levels and field gradients, in VASP, 2 runs (150 to 151 atoms): 411 to 516 s each on 16 vCPUs (AMD EPYC).", "r²SCAN single point with a core hole, and its absorption at that density, in VASP, 2 runs (150 to 151 atoms): 810 to 1,125 s each on 16 vCPUs (AMD EPYC).", "r²SCAN single point with half a core hole, and its absorption at that density, in VASP, 2 runs (150 to 151 atoms): 758 to 810 s each on 16 vCPUs (AMD EPYC).", "LAK single point with a core hole, and its absorption at that density, in VASP, 2 runs (150 to 151 atoms): 1,238 to 1,252 s each on 16 vCPUs (AMD EPYC).", "LAK ground state, with core levels and field gradients, in VASP, 2 runs (150 to 151 atoms): 394 to 496 s each on 16 vCPUs (AMD EPYC)."]}